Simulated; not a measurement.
{"formula": "CaScPuO6", "space_group": "P-31c", "property": "refractive index and optical absorption", "method": {"name": "r²SCAN by independent particles, moved to HSE06's gap, without excitons, local fields, phonons or spin–orbit coupling", "program": "dft", "known_error": "We have no test on magnets, and in our tests on 54 other crystals with direct gaps over 1.2 eV, it missed the refractive index measured below the gap by 3% on average."}, "notes": ["In a magnet one shift for all transitions is crude, and those within an ion's own shell, which colour many such crystals, are missing. With Pu, spin–orbit coupling could lower the edge by anything from almost nothing to about 1.2 eV, and no value from this spectrum is corrected for that. If p, d or f levels of Pu form a band edge, spin–orbit coupling mixes them, which can brighten a weak or forbidden transition, though not one that parity forbids, and can shrink the spread between polarisations. r²SCAN misplaces the f levels of Pu, so the transitions from or to them are unreliable.", "Spin–orbit coupling, which is left out, splits a partly filled f shell, and may change the gap and this spectrum markedly.", "The onsets share the error of HSE06's gap. We have no test on such magnets, and in our tests on four magnetic dioxides of actinides HSE06 missed the measured gap by 0.3 eV on average.", "The remaining notes are on the crystal's structure and ground state.", "A partly filled 5f shell has several states in r²SCAN, and a calculation can end in one that is up to 0.1 eV per atom above the lowest, with another gap and another ranking of the magnetic orders.", "r²SCAN puts the filled 5f levels of plutonium too high and the empty ones too low, so the real gap may be much wider than r²SCAN's, as it was by 1.5 to 2 eV in our tests of three dioxides.", "With spin–orbit coupling a gap in r²SCAN is usually too narrow, so it needn't be nearer the real one than the gap without.", "r²SCAN can choose the wrong magnetic order, or give one to a crystal that really has none."], "caution": "The crystal's structure or ground state is in some doubt; see the notes after the results.", "values": {"refractive_index_at_long_wavelengths": 2.16, "electronic_permittivity": 4.65, "refractive_index_at_589_nm": 2.26, "refractive_index_at_589_nm_by_polarisation": {"across c": 2.34, "along c": 2.1}, "birefringence_at_long_wavelengths": 0.206, "birefringence_at_589_nm": 0.238, "abbe_number": 13, "onset_of_direct_absorption_at_1_per_μm_eV": 3.26, "onset_above_band_gap_eV": 0.18, "onset_of_direct_absorption_at_10_per_μm_eV": 3.55, "direct_absorption_at_589_nm_per_μm": 0, "efficiency_of_an_ideal_solar_cell_0.5_μm_thick_by_direct_absorption_percent": 2.5}, "structure": {"cell": {"a": 5.476, "c": 9.688}, "sites": [["Ca", "2b", 0, 0, 0], ["Sc", "2c", "1/3", "2/3", 0.25], ["Pu", "2d", "2/3", "1/3", 0.25], ["O", "12i", 0.0153, 0.3689, 0.6401]], "relaxed_in": "r²SCAN", "starting_structure": "a calculated one from the Alexandria database"}, "ground_state": {"method": "r²SCAN", "program": "dft", "energy_above_hull_meV_per_atom": 44, "magnetic_order": "ferromagnetic", "kind_of_order_is_decided_in_this_method": false}, "notes_on_the_results": {"notes": ["Every transition is moved up by 1.16 eV, which makes the least direct gap 3.12 eV, as in HSE06. The band gap in HSE06 is 3.08 eV, and without phonons nothing is absorbed between the two.", "The transition across r²SCAN's least direct gap, at Γ, is weak: its Kane energy 2|p|²/m is 0.05 eV, as a mean over polarisations (0.00 across c and 0.16 along c). The first transition at that point whose mean Kane energy is 1 eV or more lies 1.09 eV higher.", "Some polarisation reaches 1 per μm at 3.14 eV, and at 3.35 eV all of them do, a spread of 0.21 eV. By axis, it is first reached at 3.35 eV across c and 3.14 eV along c.", "Up to 10 eV, the mean ε₂, smoothed by 0.1 eV, has 5 peaks, of which the lowest in energy and the most prominent are 4.1 at 4.2 eV, 5.0 at 6.4 eV, 5.8 at 7.0 eV and 5.8 at 7.6 eV.", "Sunlight (AM1.5G) offers 1.5 mA/cm² above the band gap of 3.08 eV, of which a film 500 nm thick on a mirror, with no reflection at its front, absorbs 1.0. With only the radiative loss of a perfect absorber with that gap, a film's efficiency would be 2.5%.", "The remaining notes are on the crystal's structure and ground state.", "The ground state's moments on plutonium are the spins alone, without the orbital moments that spin–orbit coupling brings. The real moments on plutonium, and their order, may be quite different, or they may vanish.", "The magnetic order is undecided, since the lowest states are too close to rank with confidence.", "The gap depends on the order: in r²SCAN and on the same k-points, another state, with opposed spins and no net moment, has a gap that is 0.09 eV wider."]}, "run_times": {"this_property": ["HSE06 single point with band energies, 2 runs (18 atoms, 48 k-points, bands at 2 k-points, spin-polarised): 2.9 to 5.0 min each on 16 vCPUs (Intel Xeon).", "PBEsol+U single point, 2 runs (18 atoms, 12 k-points, spin-polarised): 10 to 11 s each on 4 vCPUs (Intel Xeon).", "PBEsol+U search for the lowest filling of the orbitals (18 atoms, 12 k-points, spin-polarised, light settings): 86 s on 4 vCPUs (Intel Xeon).", "r²SCAN single point with independent-particle optics, 2 runs (18 atoms, 196 k-points, spin-polarised): 44 s (1 k-point for the optics, 70 empty bands) and 9.4 min (99 empty bands, k·p interpolation between the k-points) on 16 vCPUs (Intel Xeon).", "Together these used 4.9 vCPU-hours."]}}